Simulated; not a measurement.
{"formula": "CdAl4Sb4S", "space_group": "R3m", "property": "point defect", "of": {"defect": "O on Sb's site", "site": ["Sb", "3a", 0, 0, 0.9475]}, "method": {"name": "HSE06 supercell at one k-point, with the atoms held where r²SCAN+rVV10 left them after a search in PBEsol, and corrected for its size", "program": "VASP 6.6.1, with our DFT code for the band gap and the permittivities, and pydefect 0.10.1 for the correction"}, "notes": ["Charges from +1 to −3 were calculated, in a supercell of 70 atoms whose images lie 11.4 Å apart. There, at one mean-value k-point, away from Γ, VASP relaxed 22 defect structures with PBEsol, and then, with r²SCAN+rVV10, the best at each charge that the defect held. A relaxation stops, often at its first step in the second functional, once it is predicted to gain under 4 meV more in the first or 8 meV in the second, and that gain is counted. One that runs out of steps may have up to 50 meV left. The size correction (after Kumagai and Oba) uses a static permittivity of 11.3. Of three sites it is on the one that is lowest at a charge of +1, by 0.27 and 0.80 eV in PBEsol. Its other charges were started only there, and on another site its levels may differ. Of the four sites that Sb has, only three were calculated.", "Only the nearest neighbours are listed, so longer bonds may be left out.", "The remaining notes are on the crystal's structure and ground state.", "Without spin–orbit coupling, a narrow gap in r²SCAN+rVV10 of a compound of Sb, Te, Hg or Tl can be too wide as well as too narrow.", "With spin–orbit coupling a gap in r²SCAN+rVV10 is usually too narrow, so it needn't be nearer the real one than the gap without."], "structure": {"cell": {"a": 4.325, "c": 52.529}, "sites": [["Cd", "3a", 0, 0, 0], ["Al", "3a", 0, 0, 0.1961], ["Al", "3a", 0, 0, 0.3936], ["Al", "3a", 0, 0, 0.5973], ["Al", "3a", 0, 0, 0.7948], ["Sb", "3a", 0, 0, 0.1452], ["Sb", "3a", 0, 0, 0.5465], ["Sb", "3a", 0, 0, 0.744], ["Sb", "3a", 0, 0, 0.9475], ["S", "3a", 0, 0, 0.3504]], "relaxed_in": "r²SCAN+rVV10", "starting_structure": "a calculated one, made by putting other elements into a structure from the Materials Project or the Crystallography Open Database and relaxing it with the learned potential PET-OMat"}, "values": {"host_band_gap_eV": 1.34, "stable_charges": [1, -1], "transition_levels": [{"charges": "+1/-1", "above_valence_band_eV": 0.63, "below_conduction_band_eV": 0.71}]}, "ground_state": {"method": "r²SCAN+rVV10", "program": "our DFT code", "energy_above_hull_meV_per_atom": 16, "magnetic_order": "none"}, "notes_on_the_results": {"notes": ["VASP then ran HSE06 on four of the defect's structures and on the perfect cell, with the atoms held. Those are the states that were stable in r²SCAN or might become so, and the hybrid hasn't tested any other charge. The valence-band top is the perfect cell's highest level, moved by r²SCAN's step from its k-point to the true top, and the gap of 1.3 eV is HSE06's by our DFT code. These values leave out spin–orbit coupling, which narrows the ground state's gap by 0.20 eV.", "As the Fermi level rises through the gap, the defect's charge goes from +1 to −1. (+1/−1) lies 0.63 eV above the valence-band top and 0.71 eV below the conduction-band bottom. It takes more than one electron at once (negative U), and there the charge 0 lies 0.36 eV higher.", "Counting from the valence-band top, the study from r²SCAN+rVV10's energies, in the same gap, has (+1/−1) at 0.53 eV.", "At a charge of +1, it has 3 Al at 1.93 Å, where Sb had 3 Al at 2.65 Å and 1 Cd at 2.76 Å (of which 1 Cd is now 4.26 Å away), and lies 0.7 Å off the site, and one Cd atom has moved 0.8 Å away from the defect's site. At a charge of −1, it has 2 Al at 1.74 Å, where Sb had 3 Al at 2.65 Å and 1 Cd at 2.76 Å (of which 1 Cd is now 3.05 Å away and 1 Al is now 3.39 Å away), and lies 1.1 Å off the site, and one Cd atom has moved 1.4 Å off its site."], "on_the_method": {"known_error": "Twenty donors' levels were 0.13 eV from measured ones on average, but the eight deeper than 0.1 eV were 0.3 off and the worst 1.2."}}, "run_times": {"this_property": ["Our DFT code, r²SCAN single point, 2 runs (10 atoms): 10 s (49 k-points) and 15 s (169 k-points) on 4 vCPUs (AMD EPYC).", "Our DFT code, r²SCAN single point with band energies, 2 runs (10 atoms, 49 k-points): 8 s (bands at 3 k-points) and 13 s (bands at 28 k-points) on 4 vCPUs (AMD EPYC).", "Our DFT code, HSE06 single point (10 atoms, 64 k-points): 55 s on 16 vCPUs (Intel Xeon).", "Our DFT code, r²SCAN single point with band energies (10 atoms, 100 k-points, bands at 4 k-points): 16 s on 4 vCPUs (Intel Xeon Platinum 8124M).", "Our DFT code, r²SCAN DFPT Γ-point phonons, permittivity and Born charges with their ground state (10 atoms, 100 k-points, 200-point k-mesh for the density and further k-points of its own for the field's response): 5.7 min on 4 vCPUs (Intel Xeon 6975P-C).", "pydefect, finite-size charge corrections, 28 runs: 1 to 4 s each on 4 vCPUs, summing to 64 s.", "Its runs, timed or not, include those on the perfect crystal, and the semilocal search for the defect's structures."]}}